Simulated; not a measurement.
{"formula": "NaCa2MoF8", "space_group": "Cmmm", "property": "magnetic ground state among collinear orders", "method": {"name": "r²SCAN+U (U = 2.7 eV on Mo)", "program": "dft", "known_error": "On oxides and halides with a U in our tests, it told rightly whether a magnet has a net moment or is an antiferromagnet in 158 of 184, missed measured ordered moments by 0.3 μB on average, and gave an order to 10 of 11 that really have none. Its competing phases and elements may have used any of our builds. Put on one zero, their energies agreed within 0.13 meV per atom in nine of ten, but about one magnetic run in fifty ended in another state."}, "notes": ["The moments are spins alone, and a site's is that within a sphere whose radius is about 0.4 of its atom's shortest bond. That holds only a third to three quarters of a 4d or 5d ion's spin.", "A label such as F3 counts that element's sites, in the structure's order.", "The gap in r²SCAN+U may be too narrow, but a U on Mo or W can also open a gap in a crystal that is really a metal."], "caution": "Some of these results are doubtful; see the notes after them.", "structure": {"cell": {"a": 7.09, "b": 7.207, "c": 7.062}, "sites": [["Na", "2a", 0, 0, 0], ["Ca", "4l", 0, 0.5, 0.2437], ["Mo", "2d", 0, 0, 0.5], ["F", "4g", 0.3071, 0, 0], ["F", "4h", 0.2944, 0, 0.5], ["F", "8n", 0, 0.1891, 0.2804]], "relaxed_in": "r²SCAN+U (U = 2.7 eV on Mo)", "starting_structure": "a calculated one from the Alexandria database"}, "values": {"magnetic_order": "ferromagnetic", "kind_of_order_is_decided_in_this_method": false, "net_moment_μB_per_formula_unit": 3.0, "magnetisation_T": 0.19, "site_moments_μB": {"Mo": 1.76, "F3": 0.03}, "list_of_orders": [{"order": "spins opposed in none of the Mo–Mo pairs at 5.05 Å and all at 7.06 Å", "energy_meV_per_magnetic_atom": 0.0}, {"order": "parallel spins", "energy_meV_per_magnetic_atom": 0}, {"order": "spins opposed in half of the Mo–Mo pairs at 5.05 Å and all at 7.06 Å", "energy_meV_per_magnetic_atom": 0.1}, {"order": "spins opposed in half of the Mo–Mo pairs at 5.05 Å and none at 7.06 Å", "energy_meV_per_magnetic_atom": 0.1}, {"order": "spins opposed in all of the Mo–Mo pairs at 5.05 Å and all at 7.06 Å", "energy_meV_per_magnetic_atom": 0.3}]}, "ground_state": {"method": "r²SCAN+U", "program": "dft", "energy_above_hull_meV_per_atom": 40}, "notes_on_the_results": {"notes": ["By their coarse meshes of k-points, the list's energies can be several meV off.", "The lowest orders that were compared lie within 1 meV per magnetic atom of each other, so in this method the crystal would order only below about 10 K, if at all, unless other pairs of spins couple more strongly.", "The crystal's relaxation moved far from the starting structure.", "The crystal's relaxation began in space group P2/m with 12 atoms in the primitive cell, and ended within 0.03 Å of the higher symmetry of space group Cmmm.", "The magnetic order is undecided, since the lowest states are too close to rank with confidence. One of them has opposed spins and no net moment, and the values are for another.", "This is the lowest state found from 11 collinear starts. The list's distances and energies, per Mo, are from rougher runs with fewer k-points, on the structure relaxed from parallel spins. With the two compared states relaxed and with the full k-points, the best other state lies within 0.1 meV per Mo of it. In the rougher runs, an opposed order at +0.1 meV per Mo has a gap in r²SCAN+U that is 0.07 eV wider than parallel spins'. The list leaves out further states, from +0.3 up."]}}